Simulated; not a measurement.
{"formula": "NaAgS2O3·H2O", "space_group": "Pc", "property": "band gap under pressure", "method": {"name": "r²SCAN, from cells of slightly less and more volume with the shape and atoms relaxed, at 0 K", "program": "dft", "known_error": "In our tests of r²SCAN on nine mostly stiff crystals without moments, the gap's dE/d ln V was on average 1.0 eV from the measured one and its dE/dP 7 meV per GPa, though a soft crystal's error per GPa can be many times that."}, "notes": ["The remaining notes are on the crystal's structure and ground state.", "r²SCAN puts Cu's and Ag's filled d levels too high, so such a compound's gap is typically 0.8 to 1.5 eV too narrow, and can close."], "structure": {"cell": {"a": 7.712, "b": 9.174, "c": 7.729, "beta": 96.8}, "sites": [["Na", "2a", 0, 0.0117, 0], ["Na", "2a", 0.4916, 0.0572, 0.5101], ["Ag", "2a", 0.0295, 0.4344, 0.0439], ["Ag", "2a", 0.5363, 0.4487, 0.8248], ["H", "2a", 0.1489, 0.2062, 0.2972], ["H", "2a", 0.2853, 0.1993, 0.1678], ["H", "2a", 0.6766, 0.176, 0.821], ["H", "2a", 0.7792, 0.2215, 0.6736], ["S", "2a", 0.2005, 0.2, 0.7333], ["S", "2a", 0.2117, 0.4203, 0.7925], ["S", "2a", 0.7052, 0.2003, 0.1974], ["S", "2a", 0.7211, 0.4164, 0.1219], ["O", "2a", 0.0217, 0.1506, 0.7517], ["O", "2a", 0.1605, 0.1929, 0.1747], ["O", "2a", 0.236, 0.1812, 0.5515], ["O", "2a", 0.3302, 0.1265, 0.8559], ["O", "2a", 0.5286, 0.1737, 0.2442], ["O", "2a", 0.6605, 0.2109, 0.7011], ["O", "2a", 0.7344, 0.1113, 0.0438], ["O", "2a", 0.8394, 0.1762, 0.3438]], "relaxed_in": "r²SCAN", "starting_structure": "a calculated one from the Materials Project"}, "values": {"gap_slope_with_pressure_meV_per_GPa": 54.4, "gap_slope_with_log_volume_eV": -1.76, "least_direct_gap_slope_with_log_volume_eV": -1.76, "hydrostatic_bulk_modulus_GPa": 32.3}, "ground_state": {"method": "r²SCAN", "program": "dft", "energy_above_hull_meV_per_atom": 47, "band_gap_eV": 2.38, "magnetic_order": "none"}, "notes_on_the_results": {"notes": ["With 2% less and more volume (steps of 0.02 in ln V), and the shape and atoms relaxed, the pressure changes by +0.67 and −0.62 GPa, which is a bulk modulus of 32.3 GPa. Each 1% of volume changes a by 0.08%, b by 0.53% and c by 0.39%, and the angles too.", "The r²SCAN gap changes by +37 meV when squeezed and by −33 meV when stretched, so dE/d ln V is −1.76 eV and dE/dP is 54.4 meV per GPa.", "The gap stays direct, so the least direct gap has nearly the same slope."]}, "run_times": {"this_property": ["r²SCAN relaxation in a fixed cell, 9 runs (40 atoms, 90 k-points): from 36 s (2 steps) to 3.7 min (7 steps) on 16 vCPUs, summing to 18 min.", "r²SCAN single point with band energies, 3 runs (40 atoms, 3×3×3 k-mesh, bands at 39 k-points): 34 to 40 s each on 16 vCPUs, summing to 1.8 min.", "Together these used 5.3 vCPU-hours."]}}